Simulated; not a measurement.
{"formula": "Mg4Rh7Ge6", "space_group": "Im-3m", "property": "plasma frequency and Fermi velocity", "method": {"name": "r²SCAN", "program": "The DFT code and BoltzTraP2 26.3.1", "known_error": "In our tests on 28 metals, its plasma frequencies missed the measured ones by 13% in the median and were mostly too high, most of all in the magnets Fe and FeSn, at 1.7 and 2.6 times the measured."}, "notes": ["BoltzTraP2 interpolated the bands from 84 irreducible k-points. The sums over the Fermi surface are at 300 K, without spin–orbit coupling. The plasma frequency is Drude's, unscreened. All electrons are taken to have one mean free path λ, which isn't calculated. Correlations that make electrons heavier are left out."], "structure": {"cell": {"a": 8.073}, "sites": [["Mg", "8c", 0.25, 0.25, 0.25], ["Rh", "2a", 0, 0, 0], ["Rh", "12d", 0.25, 0, 0.5], ["Ge", "12e", 0.3135, 0, 0]], "relaxed_in": "r²SCAN", "starting_structure": "a calculated one from the Alexandria database"}, "values": {"plasma_frequency_eV": 3.39, "rms_fermi_velocity_1e5_m_per_s": 4.08, "resistivity_times_mean_free_path_1e-16_ohm_m2": 18.2}, "ground_state": {"method": "r²SCAN", "program": "dft", "energy_above_hull_meV_per_atom": 15, "magnetic_order": "none"}, "notes_on_the_results": {"notes": ["On their own k-mesh, these sums have 0.41 states per eV and atom at the Fermi level."]}, "run_times": {"this_property": ["r²SCAN single point with band energies (17 atoms, 6×6×6 k-mesh, bands at 20 k-points): 25 s on 4 vCPUs (AMD EPYC).", "r²SCAN single point with band energies, 4 runs (17 atoms, 6×6×6 k-mesh): from 8 s (bands at 47 k-points) to 41 s (bands at 320 k-points) on 16 vCPUs (AMD EPYC), summing to 84 s.", "BoltzTraP2, band interpolation and Boltzmann transport, 3 runs (17 atoms): from 3 s (7 bands, 47 irreducible k-points) to 4 s (7 bands, 84 irreducible k-points) on 4 vCPUs (Intel Xeon), summing to 11 s.", "Together these used 25 vCPU-minutes."]}}